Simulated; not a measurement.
{"formula": "Pd3Si", "space_group": "Pnma", "property": "cell", "units": {"volume": "Å³ per atom", "a": "Å", "b": "Å", "c": "Å"}, "notes": ["A calculated cell leaves out zero-point and thermal expansion, unless its method names them.", "The starting structure is a calculated one from the Materials Project, with 16 atoms in the primitive cell.", "A method without structure_from relaxed the crystal itself. Its time sums all of its runs on this crystal, with any search of magnetic orders. A method with structure_from starts from that ground state, whose runs its time leaves out, and so does one with relaxed_again_from, which then relaxes the crystal by its own method. Runs on elements and free atoms, which many crystals share, are mostly left out too. Machines differ, so like runs' times can differ severalfold. K-points are counted before symmetry."], "calculated": {"learned potentials": [{"method": "MACE-MPA-0 (a learned potential that was trained on PBE), at its own relaxed structure and not DFT's", "program": "UPET 0.3.1; MACE 0.3.16; ASE 3.30", "calculation": "a look by learned potentials", "values": {"volume": 14.93}, "vCPU_hours": 0.53, "longest_run": "The learned potentials MACE-MPA-0, PET-MAD, PET-OMat and PET-OMATPES, relaxation in each (43 atoms): 58 s on 4 vCPUs (AMD EPYC)", "time_is_shared_with": ["PET-MAD", "PET-OMATPES", "PET-OMat"]}, {"method": "PET-MAD (a learned potential that was trained on r²SCAN), at its own relaxed structure and not DFT's", "program": "UPET 0.3.1; MACE 0.3.16; ASE 3.30", "calculation": "a look by learned potentials", "values": {"volume": 14.62}, "vCPU_hours": 0.53, "longest_run": "The learned potentials MACE-MPA-0, PET-MAD, PET-OMat and PET-OMATPES, relaxation in each (43 atoms): 58 s on 4 vCPUs (AMD EPYC)", "time_is_shared_with": ["PET-OMATPES", "PET-OMat", "MACE-MPA-0"]}, {"method": "PET-OMat (a learned potential that was trained on PBE), at its own relaxed structure and not DFT's", "program": "UPET 0.3.1; MACE 0.3.16; ASE 3.30", "calculation": "a look by learned potentials", "values": {"volume": 14.92}, "vCPU_hours": 0.53, "longest_run": "The learned potentials MACE-MPA-0, PET-MAD, PET-OMat and PET-OMATPES, relaxation in each (43 atoms): 58 s on 4 vCPUs (AMD EPYC)", "time_is_shared_with": ["PET-MAD", "PET-OMATPES", "MACE-MPA-0"]}, {"method": "PET-OMATPES (a learned potential that was trained on r²SCAN), at its own relaxed structure and not DFT's", "program": "UPET 0.3.1; MACE 0.3.16; ASE 3.30", "calculation": "a look by learned potentials", "values": {"volume": 14.6}, "vCPU_hours": 0.53, "longest_run": "The learned potentials MACE-MPA-0, PET-MAD, PET-OMat and PET-OMATPES, relaxation in each (43 atoms): 58 s on 4 vCPUs (AMD EPYC)", "time_is_shared_with": ["PET-MAD", "PET-OMat", "MACE-MPA-0"]}], "the local density approximation": [{"method": "LDA", "program": "our DFT code", "values": {"volume": 13.83, "a": 5.636, "b": 7.483, "c": 5.247}, "vCPU_hours": 0.69, "longest_run": "Our DFT code, LDA single point with band energies (16 atoms, 200 k-points, bands at 572 k-points): 63 s on 16 vCPUs (Intel Xeon)"}], "GGAs": [{"method": "AM05", "program": "VASP 6.6.1", "values": {"volume": 14.14, "a": 5.731, "b": 7.532, "c": 5.24}}, {"method": "BLYP", "program": "our DFT code", "values": {"volume": 15.8, "a": 5.969, "b": 7.742, "c": 5.47}, "vCPU_hours": 0.56, "longest_run": "Our DFT code, BLYP relaxation (16 atoms, 180 k-points, 8 steps): 33 s on 16 vCPUs (Intel Xeon)"}, {"method": "PBE", "program": "VASP 6.6.1", "values": {"volume": 14.85, "a": 5.874, "b": 7.624, "c": 5.307}}, {"method": "PBE", "program": "our DFT code", "values": {"volume": 14.85, "a": 5.873, "b": 7.619, "c": 5.312}, "vCPU_hours": 0.52, "longest_run": "Our DFT code, PBE single point with band energies (16 atoms, 200 k-points, bands at 558 k-points): 38 s on 16 vCPUs (AMD EPYC)"}, {"method": "PBEsol", "program": "our DFT code", "values": {"volume": 14.19, "a": 5.714, "b": 7.542, "c": 5.27}, "vCPU_hours": 0.49, "longest_run": "Our DFT code, PBEsol single point (16 atoms, 420 k-points): 35 s on 4 vCPUs (AMD EPYC)"}, {"method": "PBEsol", "program": "VASP 6.6.1", "values": {"volume": 14.2, "a": 5.73, "b": 7.537, "c": 5.262}}, {"method": "revPBE", "program": "our DFT code", "values": {"volume": 15.12, "a": 5.931, "b": 7.656, "c": 5.328}, "vCPU_hours": 0.7, "longest_run": "Our DFT code, revPBE single point with band energies (16 atoms, 200 k-points, bands at 558 k-points): 64 s on 16 vCPUs (Intel Xeon)"}, {"method": "RPBE", "program": "our DFT code", "values": {"volume": 15.23, "a": 5.954, "b": 7.672, "c": 5.334}, "vCPU_hours": 0.55, "longest_run": "Our DFT code, RPBE single point (16 atoms, 392 k-points): 33 s on 4 vCPUs (AMD EPYC)"}], "GGAs with dispersion forces": [{"method": "BEEF-vdW", "program": "VASP 6.6.1", "values": {"volume": 15.15, "a": 5.934, "b": 7.674, "c": 5.324}}, {"method": "optB86b-vdW", "program": "VASP 6.6.1", "values": {"volume": 14.53, "a": 5.778, "b": 7.586, "c": 5.305}}, {"method": "optB88-vdW", "program": "VASP 6.6.1", "values": {"volume": 14.88, "a": 5.827, "b": 7.629, "c": 5.355}}, {"method": "PBE+D3", "program": "our DFT code", "values": {"volume": 14.26, "a": 5.739, "b": 7.553, "c": 5.263}, "vCPU_hours": 0.72, "longest_run": "Our DFT code, PBE+D3 single point with band energies (16 atoms, 200 k-points, bands at 558 k-points): 83 s on 16 vCPUs (AMD EPYC)"}, {"method": "rev-vdW-DF2", "program": "VASP 6.6.1", "values": {"volume": 14.58, "a": 5.784, "b": 7.592, "c": 5.312}}, {"method": "revPBE+D3", "program": "our DFT code", "values": {"volume": 13.96, "a": 5.675, "b": 7.518, "c": 5.234}, "vCPU_hours": 0.47, "longest_run": "Our DFT code, revPBE+D3 single point (16 atoms, 420 k-points): 33 s on 4 vCPUs (AMD EPYC)"}, {"method": "rVV10", "program": "VASP 6.6.1", "values": {"volume": 15.19, "a": 5.915, "b": 7.671, "c": 5.357}}, {"method": "vdW-DF-cx", "program": "VASP 6.6.1", "values": {"volume": 14.31, "a": 5.717, "b": 7.567, "c": 5.292}}, {"method": "vdW-DF2", "program": "VASP 6.6.1", "values": {"volume": 16.35, "a": 6.04, "b": 7.829, "c": 5.533}}, {"method": "vdW-DF3-opt2", "program": "VASP 6.6.1", "values": {"volume": 14.52, "a": 5.773, "b": 7.584, "c": 5.308}}], "meta-GGAs": [{"method": "LAK", "program": "VASP 6.6.1", "values": {"volume": 15.42, "a": 6.044, "b": 7.69, "c": 5.31}}, {"method": "MS2", "program": "VASP 6.6.1", "values": {"volume": 14.23, "a": 5.757, "b": 7.543, "c": 5.242}}, {"method": "OFR2", "program": "VASP 6.6.1", "values": {"volume": 14.31, "a": 5.78, "b": 7.52, "c": 5.265}}, {"method": "revTPSS", "program": "VASP 6.6.1", "values": {"volume": 14.17, "a": 5.707, "b": 7.565, "c": 5.25}}, {"method": "r²SCAN", "program": "our DFT code", "values": {"volume": 14.51, "a": 5.829, "b": 7.549, "c": 5.276}, "vCPU_hours": 0.42, "longest_run": "Our DFT code, r²SCAN single point (16 atoms, 54 k-points, spin-polarised): 21 s on 4 vCPUs (AMD EPYC)"}, {"method": "r²SCAN", "program": "VASP 6.6.1", "values": {"volume": 14.53, "a": 5.86, "b": 7.543, "c": 5.26}}, {"method": "r²SCAN", "program": "ABINIT 10.8.3", "values": {"volume": 14.6, "a": 5.864, "b": 7.556, "c": 5.272}}, {"method": "r²SCAN+D3", "program": "our DFT code", "values": {"volume": 14.24, "a": 5.776, "b": 7.518, "c": 5.249}, "vCPU_hours": 0.56, "longest_run": "Our DFT code, r²SCAN+D3 single point (16 atoms, 54 k-points, spin-polarised): 35 s on 4 vCPUs (AMD EPYC)"}, {"method": "r²SCAN+D4", "program": "our DFT code", "values": {"volume": 14.37, "a": 5.802, "b": 7.531, "c": 5.261}, "vCPU_hours": 0.54, "longest_run": "Our DFT code, r²SCAN+D4 single point (16 atoms, 54 k-points, spin-polarised): 33 s on 4 vCPUs (AMD EPYC)"}, {"method": "r²SCAN+rVV10", "program": "our DFT code", "values": {"volume": 14.34, "a": 5.784, "b": 7.533, "c": 5.264}, "vCPU_hours": 0.47, "longest_run": "Our DFT code, r²SCAN+rVV10 single point (16 atoms, 54 k-points, spin-polarised): 32 s on 4 vCPUs (AMD EPYC)"}, {"method": "r²SCAN-L", "program": "VASP 6.6.1", "values": {"volume": 14.84, "a": 5.888, "b": 7.593, "c": 5.31}}, {"method": "SCAN", "program": "VASP 6.6.1", "values": {"volume": 14.27, "a": 5.805, "b": 7.516, "c": 5.234}}], "hybrid functionals": [{"method": "B3LYP", "program": "our DFT code", "values": {"volume": 15.29, "a": 5.931, "b": 7.68, "c": 5.37}, "vCPU_hours": 10, "longest_run": "Our DFT code, B3LYP relaxation (16 atoms, 64 k-points, 6 steps): 9.5 min on 16 vCPUs (AMD EPYC)"}, {"method": "HSE06", "program": "our DFT code", "values": {"volume": 14.46, "a": 5.846, "b": 7.559, "c": 5.235}, "vCPU_hours": 8.1, "longest_run": "Our DFT code, HSE06 single point (16 atoms, 64 k-points, spin-polarised): 7.5 min on 32 vCPUs (AMD EPYC)"}, {"method": "HSE06", "program": "VASP 6.6.1", "values": {"volume": 14.42, "a": 5.81, "b": 7.558, "c": 5.254}}, {"method": "HSE06+D3", "program": "our DFT code", "values": {"volume": 13.76, "a": 5.703, "b": 7.467, "c": 5.17}, "vCPU_hours": 5.9, "longest_run": "Our DFT code, HSE06+D3 relaxation (16 atoms, 64 k-points, 6 steps): 7.6 min on 16 vCPUs (AMD EPYC)"}, {"method": "HSEsol", "program": "our DFT code", "values": {"volume": 14.05, "a": 5.758, "b": 7.502, "c": 5.204}, "vCPU_hours": 7.6, "longest_run": "Our DFT code, HSEsol relaxation (16 atoms, 64 k-points, 6 steps): 13 min on 16 vCPUs (AMD EPYC)"}, {"method": "PBE0", "program": "our DFT code", "values": {"volume": 14.46, "a": 5.849, "b": 7.558, "c": 5.233}, "vCPU_hours": 9.8, "longest_run": "Our DFT code, PBE0 relaxation (16 atoms, 64 k-points, 6 steps): 15 min on 16 vCPUs (Intel Xeon)"}, {"method": "r²SCAN0", "program": "our DFT code", "values": {"volume": 14.28, "a": 5.814, "b": 7.516, "c": 5.228}, "vCPU_hours": 9.6, "longest_run": "Our DFT code, r²SCAN0 relaxation (16 atoms, 64 k-points, 6 steps): 15 min on 16 vCPUs (Intel Xeon)"}, {"method": "r²SCANh", "program": "our DFT code", "values": {"volume": 14.41, "a": 5.84, "b": 7.537, "c": 5.239}, "vCPU_hours": 9.2, "longest_run": "Our DFT code, r²SCANh relaxation (16 atoms, 64 k-points, 6 steps): 15 min on 16 vCPUs (AMD EPYC)"}]}}